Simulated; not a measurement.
{"material": "amorphous SiO₂/largely crystalline HfO₂ with an oxide layer of 75% Ta and 25% Sc", "family": "dipole layers between amorphous silica and largely crystalline hafnia", "design": {"dopant": "Sc", "codopant": "Ta", "share": 75}, "added_cations_1e14_per_cm2": {"Sc": 1.81, "Ta": 5.44}, "method": "Learned potentials made this structure. NEP89 quenched the two films, and PET-MAD relaxed them, and then, with every mass set to 25 u, melted the middle of the stack at 5000 K, held it at 3200 K for 4.5 ps, cooled it to 1400 K in 9 ps and then to 100 K, and relaxed it. r²SCAN at 500 eV (PAW, Γ point, dipole correction) then relaxed it for up to 12 steps, towards 0.12 eV/Å. Atoms tagged 0 stayed where the potentials put them, and those tagged 2 moved as one body. The undoped stacks' and crystalline oxides' values were calculated beforehand in the DFT code, with the same PAW files. A threshold shift is the vacuum step of a blank, which is the same stack with a layer of HfO₂, less this stack's.", "check_against_measurements": "This method missed its check: for six elements, differences between mean shifts were 0.32 V off, where 0.25 was allowed and predicting no change gives 0.44. That supports a large change's direction, and not its size. The other quantities are unchecked. Measured with Sc alone, in other stacks: −0.05 V for a whole film of its oxide, with fixed charge taken out (Adachi et al., ECS Transactions 11(4), 157, 2007).", "limits": "There is no silicon channel, gate metal or fixed charge, and the layer was put at the interface by hand. The potentials have no explicit long-range electrostatics. PET-MAD's energies favour large dipoles more than r²SCAN's do, so it probably exaggerates differences between layers. The slab's free faces can set its gap. The melt's height is fixed by an assumed volume for each oxide, which the added thickness mostly repeats.", "note": "This is one small glass. Its step scatters from glass to glass by 0.6 to 1.2 V, depending on the layer, so only the mean of many is a prediction. A state's shares are as the DFT code divides it among the atoms, and another division would give other shares.", "zero_of_the_shifts": "The blank only adds HfO₂ to HfO₂, which should shift nothing, yet its vacuum step lies 0.26 ± 0.05 V from that of the stack with no layer, for an unknown cause. So the zero of these shifts is unsure by about that much, and those from the blank were mostly more negative than the measured ones. This layer's mean shift is negative from the blank and positive from the stack with no layer, so the calculation doesn't show which way it moves a threshold.", "threshold_shift_of_all_cells_V": {"mean": -0.075, "standard_error": 0.071, "cells": 124, "mean_from_the_stack_with_no_layer": 0.193}, "r2SCAN": {"vacuum_step_hafnia_less_silica_eV": -0.109, "slab_gap_eV": 3.011, "highest_filled_state_shares": {"O": 0.96, "Si": 0.0, "Hf": 0.04, "Ta": 0.0, "Sc": 0.0}, "lowest_empty_state_shares": {"O": 0.35, "Si": 0.01, "Hf": 0.08, "Ta": 0.56, "Sc": 0.01}, "threshold_shift_V": -0.842, "largest_force_left_eV_per_angstrom": 0.078, "dopants": {"Sc": {"effective_coordination_number": 4.66, "oxygen_bond_angstrom": 2.084, "share_of_its_oxygens_on_Si": 0.45, "share_of_its_oxygens_on_Hf": 0.36}, "Ta": {"effective_coordination_number": 4.97, "oxygen_bond_angstrom": 1.936, "share_of_its_oxygens_on_Si": 0.46, "share_of_its_oxygens_on_Hf": 0.43}}, "Si_O_Si_bridges": 39, "oxygens_on_one_Si": 18, "O_O_bonds": 0}, "structure_from_the_learned_potentials": {"cell_angstrom": [10.5, 10.5, 29.0], "elements": "O O O O Si O O Si O O O Si O O Si O O Si O O O O O O O O O O Si O Si O Si O O Si O Si O O O O Si O Si O O Si O O Si Si Si O O Si O O O O O Si Si O Si Si O Si Si Si O O O O O O O O O O Hf Hf Hf Hf Hf O Hf O O Hf Hf O O O O O O O O Hf O O O Hf Hf O Hf O O Hf Hf O Hf O O Hf O O O O O O Hf O O Hf Hf Hf O O Hf Hf Hf O Hf O O O O O O O O O O Ta O O O O Ta O O Ta Ta O O O O O O O O Sc O Sc O Ta O Ta", "tags": "01000010101100001000110010110110011101110110101010101000111111100011011021212121222121112212122222112212122111122221211112211211211122221111122111111111111111111111111111", "positions_angstrom": [[1.927, 1.31, 7.396], [0.09, 9.048, 19.529], [3.949, 4.829, 5.625], [0.362, 1.265, 5.276], [1.901, 1.433, 5.764], [4.692, 8.739, 5.141], [6.294, 6.677, 11.45], [2.369, 4.428, 5.755], [9.161, 9.842, 9.926], [0.579, 6.617, 7.199], [9.744, 1.316, 11.467], [4.525, 3.469, 14.003], [9.398, 4.539, 6.976], [5.057, 4.369, 7.826], [8.849, 8.543, 5.821], [2.846, 0.21, 5.249], [10.251, 3.117, 13.497], [0.757, 1.27, 8.513], [10.086, 7.746, 5.1], [2.122, 8.178, 5.62], [0.869, 4.133, 11.58], [9.92, 7.55, 17.019], [7.41, 8.107, 5.188], [7.438, 3.297, 8.202], [5.67, 3.745, 10.291], [5.612, 6.641, 6.435], [5.108, 7.817, 9.225], [0.006, 7.991, 9.457], [5.364, 5.053, 6.395], [0.613, 9.091, 11.795], [4.221, 3.465, 10.973], [6.166, 9.104, 7.259], [8.04, 3.655, 6.724], [2.568, 8.749, 13.552], [0.401, 5.053, 9.306], [8.995, 8.416, 8.982], [9.86, 1.13, 7.708], [1.349, 3.956, 10.071], [4.115, 10.23, 12.146], [0.884, 2.552, 9.449], [2.357, 2.89, 5.202], [9.203, 9.757, 15.989], [6.376, 7.024, 9.862], [6.804, 4.389, 5.914], [1.157, 8.121, 13.03], [1.598, 4.3, 7.211], [6.528, 9.24, 15.446], [5.981, 8.136, 5.952], [10.098, 1.67, 16.065], [1.528, 5.65, 5.0], [8.986, 0.729, 15.323], [9.491, 1.085, 6.121], [6.267, 4.205, 8.889], [8.904, 10.156, 5.669], [3.611, 9.394, 7.447], [0.962, 7.053, 5.682], [8.76, 5.649, 12.809], [1.07, 6.566, 12.566], [7.683, 7.944, 9.73], [1.145, 10.476, 9.453], [6.846, 5.698, 9.076], [1.065, 1.056, 16.385], [4.98, 0.512, 10.986], [8.875, 8.168, 7.395], [4.966, 9.235, 8.338], [0.256, 5.11, 7.714], [7.884, 8.606, 12.762], [0.271, 9.409, 10.259], [3.306, 9.262, 5.848], [10.461, 1.632, 12.861], [4.991, 10.38, 9.469], [8.444, 2.309, 5.901], [2.495, 6.633, 23.938], [2.532, 4.717, 20.296], [2.491, 1.384, 23.94], [7.815, 7.327, 18.708], [5.992, 9.073, 23.996], [8.395, 3.311, 19.644], [4.24, 1.423, 21.986], [6.939, 4.609, 17.499], [9.493, 5.262, 22.466], [4.243, 2.676, 23.57], [0.744, 7.925, 23.568], [7.579, 1.575, 19.788], [7.742, 7.926, 23.568], [7.087, 1.835, 17.764], [3.216, 6.799, 18.129], [4.661, 10.297, 18.135], [7.742, 1.426, 21.985], [0.743, 2.675, 23.569], [0.643, 0.535, 19.65], [2.493, 9.074, 24.0], [8.07, 6.7, 15.308], [0.744, 4.147, 22.18], [0.739, 1.425, 21.984], [2.493, 3.825, 23.998], [9.492, 6.63, 23.938], [7.74, 6.676, 21.983], [5.663, 7.039, 14.071], [0.863, 8.726, 16.087], [5.991, 6.632, 23.938], [9.493, 3.821, 23.991], [0.993, 0.009, 17.624], [2.495, 0.012, 22.471], [10.037, 7.33, 19.127], [5.992, 1.383, 23.94], [5.993, 5.262, 22.467], [6.029, 10.372, 20.294], [7.147, 9.773, 17.875], [7.782, 5.117, 19.297], [4.295, 0.955, 19.756], [7.742, 9.399, 22.18], [5.993, 0.012, 22.47], [9.493, 9.07, 23.991], [5.993, 3.824, 23.995], [5.848, 0.345, 16.568], [4.241, 6.673, 21.981], [4.253, 5.014, 18.038], [1.804, 4.49, 17.482], [7.478, 1.337, 15.403], [5.428, 7.684, 17.209], [4.242, 4.147, 22.181], [4.242, 7.924, 23.568], [2.226, 2.118, 16.37], [9.64, 5.561, 20.265], [7.743, 2.676, 23.569], [5.862, 8.614, 19.015], [7.861, 8.335, 16.65], [4.243, 9.397, 22.181], [2.528, 0.21, 20.319], [0.773, 4.393, 19.261], [4.423, 4.098, 19.896], [9.494, 0.012, 22.468], [0.747, 9.398, 22.182], [2.493, 5.262, 22.468], [7.742, 4.148, 22.179], [1.518, 1.136, 12.952], [6.027, 5.265, 20.267], [5.674, 2.5, 20.116], [9.241, 0.537, 20.264], [6.043, 3.693, 14.571], [9.493, 1.38, 23.941], [0.742, 6.673, 21.984], [4.101, 7.85, 19.466], [4.008, 1.923, 13.883], [7.221, 6.961, 13.092], [8.56, 3.892, 15.573], [0.644, 2.472, 19.112], [3.556, 2.579, 18.737], [6.51, 0.638, 11.462], [3.32, 3.534, 16.916], [4.222, 10.196, 15.219], [4.093, 1.87, 10.887], [9.354, 5.477, 16.045], [6.873, 3.178, 16.299], [1.497, 10.485, 15.223], [9.637, 5.144, 17.887], [5.03, 2.365, 16.498], [1.368, 6.618, 18.855], [3.595, 4.229, 15.142], [9.398, 0.63, 13.745], [4.306, 4.05, 12.492], [0.319, 5.382, 14.913], [4.694, 8.194, 15.366], [2.653, 7.806, 16.451], [8.276, 10.487, 11.836], [0.204, 8.18, 14.341], [3.1, 0.24, 13.687], [2.974, 4.109, 10.134], [10.497, 4.991, 13.011]]}, "structure_after_r2SCAN": {"cell_angstrom": [10.5, 10.5, 29.0], "elements": "O O O O Si O O Si O O O Si O O Si O O Si O O O O O O O O O O Si O Si O Si O O Si O Si O O O O Si O Si O O Si O O Si Si Si O O Si O O O O O Si Si O Si Si O Si Si Si O O O O O O O O O O Hf Hf Hf Hf Hf O Hf O O Hf Hf O O O O O O O O Hf O O O Hf Hf O Hf O O Hf Hf O Hf O O Hf O O O O O O Hf O O Hf Hf Hf O O Hf Hf Hf O Hf O O O O O O O O O O Ta O O O O Ta O O Ta Ta O O O O O O O O Sc O Sc O Ta O Ta", "tags": "01000010101100001000110010110110011101110110101010101000111111100011011021212121222121112212122222112212122111122221211112211211211122221111122111111111111111111111111111", "positions_angstrom": [[1.927, 1.31, 7.396], [-0.54, 9.162, 19.127], [3.949, 4.829, 5.625], [0.362, 1.265, 5.276], [1.901, 1.433, 5.764], [4.692, 8.739, 5.141], [6.113, 6.612, 11.364], [2.369, 4.428, 5.755], [9.075, 9.854, 9.847], [0.579, 6.617, 7.199], [9.402, 1.404, 11.31], [4.114, 3.579, 13.877], [9.398, 4.539, 6.976], [5.057, 4.369, 7.826], [8.849, 8.543, 5.821], [2.846, 0.21, 5.249], [9.82, 3.2, 13.346], [0.757, 1.27, 8.513], [10.086, 7.746, 5.1], [2.122, 8.178, 5.62], [0.806, 4.142, 11.605], [9.341, 7.559, 16.829], [7.41, 8.107, 5.188], [7.438, 3.297, 8.202], [5.602, 3.796, 10.275], [5.612, 6.641, 6.435], [5.06, 7.797, 9.17], [-0.07, 7.977, 9.494], [5.364, 5.053, 6.395], [0.425, 9.155, 11.806], [4.097, 3.547, 10.854], [6.166, 9.104, 7.259], [8.04, 3.655, 6.724], [2.372, 8.76, 13.518], [0.309, 5.046, 9.303], [8.932, 8.401, 8.982], [9.86, 1.13, 7.708], [1.264, 3.974, 10.09], [3.765, 10.344, 12.032], [0.853, 2.549, 9.459], [2.357, 2.89, 5.202], [8.682, 9.811, 15.819], [6.316, 6.998, 9.819], [6.804, 4.389, 5.914], [0.938, 8.147, 13.033], [1.598, 4.3, 7.211], [6.0, 9.317, 15.271], [5.981, 8.136, 5.952], [9.614, 1.732, 15.869], [1.528, 5.65, 5.0], [8.502, 0.787, 15.144], [9.491, 1.085, 6.121], [6.267, 4.208, 8.887], [8.904, 10.156, 5.669], [3.611, 9.394, 7.447], [0.962, 7.053, 5.682], [8.536, 5.766, 12.691], [0.871, 6.61, 12.537], [7.605, 7.954, 9.722], [1.086, 10.468, 9.463], [6.86, 5.701, 9.025], [0.602, 1.156, 16.157], [4.753, 0.576, 10.946], [8.875, 8.168, 7.395], [4.966, 9.235, 8.338], [0.256, 5.11, 7.714], [7.544, 8.67, 12.677], [0.166, 9.424, 10.25], [3.306, 9.262, 5.848], [10.062, 1.727, 12.722], [4.936, 10.374, 9.467], [8.444, 2.309, 5.901], [1.83, 6.723, 23.75], [1.904, 4.795, 20.103], [1.826, 1.474, 23.753], [7.221, 7.38, 18.519], [5.327, 9.163, 23.808], [7.755, 3.378, 19.488], [3.574, 1.513, 21.798], [6.374, 4.686, 17.347], [8.828, 5.352, 22.278], [3.578, 2.766, 23.382], [0.079, 8.015, 23.38], [6.957, 1.638, 19.638], [7.076, 8.016, 23.38], [6.551, 1.892, 17.592], [2.63, 6.866, 17.979], [4.109, 10.388, 17.936], [7.077, 1.516, 21.798], [0.078, 2.765, 23.381], [0.014, 0.629, 19.468], [1.828, 9.164, 23.812], [7.602, 6.756, 15.098], [0.079, 4.237, 21.992], [0.074, 1.515, 21.796], [1.828, 3.915, 23.81], [8.826, 6.72, 23.75], [7.075, 6.766, 21.796], [5.25, 7.156, 13.872], [0.328, 8.849, 16.096], [5.326, 6.722, 23.75], [8.828, 3.911, 23.804], [0.538, 0.172, 17.442], [1.83, 0.102, 22.283], [9.437, 7.387, 18.961], [5.327, 1.473, 23.753], [5.327, 5.352, 22.279], [5.395, 10.434, 20.11], [6.605, 9.834, 17.7], [7.157, 5.192, 19.162], [3.662, 1.003, 19.558], [7.077, 9.489, 21.992], [5.328, 0.102, 22.283], [8.828, 9.16, 23.804], [5.328, 3.914, 23.807], [5.338, 0.439, 16.401], [3.575, 6.763, 21.793], [3.686, 5.089, 17.885], [1.253, 4.551, 17.303], [7.005, 1.401, 15.232], [4.845, 7.777, 17.003], [3.577, 4.237, 21.993], [3.577, 8.014, 23.38], [1.725, 2.252, 16.054], [9.013, 5.629, 20.091], [7.078, 2.766, 23.381], [5.256, 8.689, 18.797], [7.3, 8.399, 16.481], [3.578, 9.487, 21.994], [1.887, 0.292, 20.133], [0.17, 4.455, 19.054], [3.792, 4.143, 19.736], [8.829, 0.102, 22.281], [0.081, 9.488, 21.994], [1.828, 5.352, 22.28], [7.077, 4.238, 21.991], [1.118, 1.237, 12.827], [5.38, 5.322, 20.088], [5.042, 2.542, 19.93], [8.616, 0.587, 20.098], [5.622, 3.8, 14.449], [8.828, 1.47, 23.753], [0.077, 6.763, 21.796], [3.497, 7.956, 19.286], [3.587, 2.038, 13.718], [6.902, 7.031, 13.06], [8.099, 3.994, 15.459], [0.012, 2.542, 18.912], [2.957, 2.637, 18.522], [6.244, 0.724, 11.515], [2.807, 3.632, 16.728], [3.745, 10.34, 15.102], [3.934, 1.955, 10.712], [8.934, 5.574, 15.882], [6.406, 3.26, 16.159], [1.034, 10.523, 15.054], [9.079, 5.202, 17.727], [4.527, 2.481, 16.326], [0.765, 6.701, 18.667], [3.141, 4.357, 14.956], [8.985, 0.695, 13.577], [4.052, 4.144, 12.358], [-0.048, 5.384, 14.822], [4.141, 8.286, 15.103], [2.094, 7.926, 16.359], [8.01, 10.508, 11.703], [-0.073, 8.227, 14.291], [2.697, 0.36, 13.552], [2.873, 4.212, 10.01], [10.234, 5.057, 12.919]]}, "run_times": ["melt and quench of 2 cells with the learned potential PET-MAD, 64 runs (170 atoms): 2,195 to 5,505 s each on 4 vCPUs (AMD EPYC, Intel Xeon).", "r²SCAN relaxation, 126 runs (170 atoms): 146 to 971 s each on 16 vCPUs (AMD EPYC, Intel Xeon).", "HSE06 single point, 4 runs (170 atoms): 446 to 531 s each on 16 vCPUs (AMD EPYC)."]}